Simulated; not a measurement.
{"formula": "SrCaAl2Si2N6", "space_group": "P1", "property": "Seebeck coefficient against doping and temperature", "of": {"carriers": "holes"}, "method": {"name": "Boltzmann equation at a constant relaxation time, on r²SCAN's bands with spin–orbit coupling", "program": "The DFT code and BoltzTraP2 26.3.1", "known_error": "In our only tests with gaps over 1 eV in r²SCAN, on three oxides and TiCoSb, whose gaps reach 2.2 eV, it fell short of all 14 measured coefficients, typically by a third."}, "notes": ["BoltzTraP2 interpolated the bands from 484 k-points that symmetry leaves distinct, and misses further points near the edges by about 1 meV.", "Each mass is that of one parabolic band with as many holes and the same conductivity or Seebeck coefficient.", "The values without an axis are for grains of all orientations side by side. In so low a symmetry the axes are the conductivity's principal ones, which are found anew at each doping and temperature.", "While one sign of carrier conducts, the coefficient depends on how the relaxation time changes with energy, and not on its length. The second set of values has scattering in proportion to the density of states, which in doped crystals missed measurements by more, nearly always falling short, and sometimes had the wrong sign.", "The highest power factor is sought among the dopings of 10¹⁷ to 10²¹ per cm³ that give the coefficient the carriers' own sign, and leave the Fermi level within 0.5 eV of the gap.", "Doping only moves the Fermi level in the static crystal's bands, which is crude at 10²¹ per cm³. Phonon drag and polarons are left out, and whether the crystal can be so doped or so heated isn't calculated.", "The remaining notes are on the crystal's structure and ground state.", "The gap in r²SCAN is typically 20 to 30% too narrow, by our tests."], "structure": {"cell": {"a": 5.109, "b": 5.681, "c": 5.717, "alpha": 119.87, "beta": 90.1, "gamma": 90.16}, "sites": [["Sr", "1a", 0, 0, 0], ["Ca", "1a", 0.4976, 0.6258, 0.6131], ["Al", "1a", 0.0228, 0.3047, 0.6474], ["Al", "1a", 0.525, 0.3474, 0.9887], ["Si", "1a", 0.0177, 0.6563, 0.2974], ["Si", "1a", 0.5205, 0.994, 0.3427], ["N", "1a", 0.3559, 0.683, 0.2365], ["N", "1a", 0.3806, 0.23, 0.6487], ["N", "1a", 0.4995, 0.084, 0.0949], ["N", "1a", 0.8534, 0.9676, 0.419], ["N", "1a", 0.8781, 0.4379, 0.9872], ["N", "1a", 0.991, 0.5526, 0.5306]], "relaxed_in": "r²SCAN", "starting_structure": "a calculated one from the Materials Project"}, "values": {"net_doping_per_cm3": [1e+18, 1e+19, 1e+20, 1e+21], "seebeck_coefficient_microvolt_per_K": {"300 K": [569, 371, 181, 50], "600 K": [653, 455, 261, 97], "900 K": [707, 509, 312, 135]}, "seebeck_coefficient_with_scattering_by_density_of_states_microvolt_per_K": {"300 K": [531, 334, 146, 14], "600 K": [605, 407, 211, 39], "900 K": [649, 450, 254, 70]}, "seebeck_coefficient_by_axis_microvolt_per_K": {"best conducting": {"300 K": [566, 368, 178, 48], "600 K": [648, 450, 255, 88], "900 K": [696, 498, 301, 119]}, "second": {"300 K": [568, 370, 179, 46], "600 K": [649, 451, 256, 93], "900 K": [703, 505, 309, 133]}, "third": {"300 K": [597, 399, 205, 69], "600 K": [692, 494, 299, 140], "900 K": [761, 563, 367, 190]}}, "conductivity_over_relaxation_time_1e18_per_ohm_m_s": {"300 K": [0.022, 0.22, 2.1, 18], "600 K": [0.02, 0.2, 1.9, 16], "900 K": [0.017, 0.17, 1.7, 14]}, "conductivity_over_relaxation_time_by_axis_1e18_per_ohm_m_s": {"best conducting": {"300 K": [0.044, 0.44, 4.3, 34], "600 K": [0.039, 0.39, 3.8, 31], "900 K": [0.033, 0.33, 3.2, 26]}, "second": {"300 K": [0.015, 0.15, 1.5, 11], "600 K": [0.013, 0.13, 1.3, 10], "900 K": [0.011, 0.11, 1.1, 9.1]}, "third": {"300 K": [0.0058, 0.058, 0.62, 7.6], "600 K": [0.0068, 0.068, 0.69, 7.7], "900 K": [0.0073, 0.073, 0.74, 7.8]}}, "fermi_level_below_the_valence_band_top_eV": {"300 K": [-0.11, -0.05, 0.02, 0.18], "600 K": [-0.27, -0.15, -0.03, 0.16], "900 K": [-0.46, -0.28, -0.1, 0.13]}, "conductivity_mass_in_electron_masses": {"300 K": [1.3, 1.3, 1.3, 1.6], "600 K": [1.4, 1.4, 1.4, 1.7], "900 K": [1.6, 1.6, 1.7, 2.0]}, "seebeck_mass_in_electron_masses": {"300 K": [1.8, 1.8, 1.7, 1.7], "600 K": [1.7, 1.7, 1.7, 1.7], "900 K": [1.7, 1.7, 1.7, 1.8]}, "highest_power_factor_over_relaxation_time_1e10_W_per_m_K2_s": {"300 K": 7.2, "600 K": 17, "900 K": 27}, "doping_at_that_power_factor_per_cm3": {"300 K": 2e+20, "600 K": 4e+20, "900 K": 7e+20}, "seebeck_coefficient_at_that_power_factor_microvolt_per_K": {"300 K": 146, "600 K": 151, "900 K": 161}, "gap_of_these_bands_eV": 3.77}, "ground_state": {"method": "r²SCAN", "program": "dft", "energy_above_hull_meV_per_atom": 12, "magnetic_order": "none"}, "notes_on_the_results": {"notes": ["The bands have a gap of 3.77 eV, against a gap of 3.77 eV without spin–orbit coupling.", "Within 0.3 eV of their top, the valence bands have maxima at Γ (one valley)."]}, "run_times": {"this_property": ["r²SCAN+SOC single point with band energies, 3 runs (12 atoms, 64 k-points): from 17 s (bands at 55 k-points) to 52 s (bands at 287 k-points) on 16 vCPUs (AMD EPYC), summing to 1.8 min.", "BoltzTraP2, band interpolation and Boltzmann transport (12 atoms, 18 bands, 484 irreducible k-points): 24 s on 4 vCPUs (AMD EPYC).", "BoltzTraP2, band interpolation and search for valleys (12 atoms, 18 bands, 484 irreducible k-points): 12 s on 4 vCPUs (AMD EPYC).", "Together these used 30 vCPU-minutes."]}}